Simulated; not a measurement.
{"formula": "Cs2Hg3Sn2S8", "space_group": "P-1", "property": "spin–orbit splittings at the band edges", "method": {"name": "r²SCAN with spin–orbit coupling", "program": "dft", "known_error": "In our tests on 11 semiconductors with no atom heavier than tellurium, r²SCAN's split-off energies were typically 5% under the measured ones (in Carrier and Wei, arXiv:cond-mat/0403409), while its gaps are usually too narrow, and its spin splittings have had only one test against measurement (Sakano et al., arXiv:1205.3005)."}, "notes": ["The bands, and so the gap, were made self-consistent with spin–orbit coupling, with no atom moved.", "The crystal has an inversion, which with time reversal keeps every level twofold, so no band's spins are split.", "Coordinates of k are in the reciprocal axes of the conventional cell.", "The remaining notes are on the crystal's structure and ground state.", "The gap in r²SCAN+rVV10 is typically 20 to 30% too narrow, by our tests."], "values": {"r²SCAN_gap_without_the_coupling_eV": 2.04, "r²SCAN_gap_with_the_coupling_eV": 2.04, "valence_top_at": "zone-boundary point k = (0, 0, 0.5)", "conduction_bottom_at": "Γ", "valence_spin_splitting_meV": 0, "valence_spin_splitting_coefficient_α_eV_Å": 0, "conduction_spin_splitting_meV": 0, "conduction_spin_splitting_coefficient_α_eV_Å": 0}, "structure": {"cell": {"a": 6.818, "b": 7.895, "c": 9.124, "alpha": 107.66, "beta": 92.71, "gamma": 109.44}, "sites": [["Cs", "2i", 0.3877, 0.5423, 0.7524], ["Hg", "1a", 0, 0, 0], ["Hg", "2i", 0.1652, 0.9135, 0.622], ["Sn", "2i", 0.2432, 0.8328, 0.2379], ["S", "2i", -0.0068, 0.6987, -0.0036], ["S", "2i", 0.1662, 0.6364, 0.3982], ["S", "2i", 0.2272, 0.1362, 0.3842], ["S", "2i", 0.4245, 0.1385, 0.8507]], "relaxed_in": "r²SCAN+rVV10", "starting_structure": "a calculated one from the Materials Project"}, "ground_state": {"method": "r²SCAN+rVV10", "program": "dft", "energy_above_hull_meV_per_atom": 0, "magnetic_order": "none"}, "notes_on_the_results": {"notes": ["Without the coupling, neither edge is a threefold level that lies clear of the other bands, so no split-off energy is given."]}, "run_times": {"this_property": ["r²SCAN single point (15 atoms, 24 k-points): 9 s on 4 vCPUs (AMD EPYC).", "r²SCAN single point (15 atoms, 100 k-points): 10 s on 16 vCPUs (AMD EPYC).", "r²SCAN single point with band energies (15 atoms, 24 k-points, bands at 106 k-points): 18 s on 16 vCPUs (AMD EPYC).", "r²SCAN single point with band energies (15 atoms, 24 k-points, bands at 14 k-points): 12 s on 4 vCPUs (AMD EPYC).", "r²SCAN+SOC single point with band energies (15 atoms, 24 k-points, with a search for the band edges over many further k-points): 21 s on 16 vCPUs (AMD EPYC).", "Together these used 14 vCPU-minutes."]}}